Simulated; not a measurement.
{"formula": "Ti2NbSe6", "space_group": "C2/m", "property": "optical response and colour of a metal", "method": {"name": "r²SCAN+rVV10", "program": "dft", "known_error": "In our tests on 21 metals, its reflectance near 633 nm missed the measured one by 4 percentage points in the median, but by 19 to 28 in copper, TiN and AuAl₂, and in an earlier test by 38 in VN."}, "notes": ["The spectrum is that of independent particles, without local fields or spin–orbit coupling. The free electrons' damping isn't calculated, but taken as 0.1 eV. The transitions between bands are smeared by 0.1 eV, and their lifetimes, which would smooth peaks and dips, are left out.", "A reflectance is a flat surface's at normal incidence, and the colour is that of its mirror reflection in daylight. They and ε are means over polarisations. The film is free-standing and has that mean ε, and the sunlight is AM1.5G. The sphere is far smaller than the wavelength, and a value for a range is a mean over photon energy. The dip is the lowest clear local minimum from 390 to 750 nm, and its place is only rough.", "Local fields would change ε most for light polarised perpendicular to its layers.", "The lowest plasmon is taken as the first energy at which ε₁ rises through zero with an ε₂ under 2, or under 5 if that zero is sharp. The strongest peak of energy loss can lie far higher. Over 8 eV ε₁ often grazes zero, so the plasmon can be many eV wide, and another zero could have counted. Its energy hasn't been tested against measurement."], "values": {"unscreened_plasma_energy_of_free_electrons_eV": 2.95, "least_unscreened_plasma_energy_over_polarisations_eV": 0.98, "polarisation_of_plasmon_and_onset": "in the direction in which the crystal conducts best", "lowest_plasmon_eV": 19.8, "interband_onset_eV": null, "reflectance_percent": {"450 nm": 26, "550 nm": 25, "633 nm": 44, "650 nm": 46}, "permittivity_at_633_nm": {"ε1": 0.1, "ε2": 5.8}, "dip_in_reflectance": {"wavelength_nm": 490, "reflectance_percent": 21}, "interband_ε2": {"0.5 eV": 15, "0.75 eV": 11, "1 eV": 13, "1.25 eV": 16, "1.5 eV": 16, "2 eV": 5.3, "3 eV": 6.4, "5 eV": 9.1}, "colour_CIELAB": {"L*": 60, "a*": 18, "b*": 5, "C*": 18}, "sunlight_absorbed_by_an_opaque_piece_percent": 59, "daylight_through_a_10_nm_film_percent": 64, "width_of_hyperbolic_range_eV": 0.12, "absorption_of_a_small_sphere_in_water_um2_per_um3": {"400 to 700 nm": 16, "700 to 1350 nm": 5.9}, "mean_interband_ε2_from_800_to_2500_nm": 14}, "structure": {"cell": {"a": 16.137, "b": 3.519, "c": 7.571, "beta": 108.48}, "sites": [["Ti", "4i", 0.3326, 0, 0.666], ["Nb", "2a", 0, 0, 0], ["Se", "4i", 0.1684, 0, 0.0891], ["Se", "4i", 0.1669, 0, 0.5767], ["Se", "4i", 0.4998, 0, 0.7474]], "relaxed_in": "r²SCAN+rVV10", "starting_structure": "a calculated one from the Alexandria database"}, "ground_state": {"method": "r²SCAN+rVV10", "program": "dft", "energy_above_hull_meV_per_atom": 29, "magnetic_order": "none"}, "notes_on_the_results": {"notes": ["The free electrons' plasma energy is 2.95 eV (3.6 along b, 3.5 at 51° from a and 1.0 at 32° from c). The plasmon is given for light polarised in the direction in which the crystal conducts best. That polarisation's ε₁ first rises through zero at 0.88 eV, but with an ε₂ of 17 that is too damped to count as a plasmon. The lowest zero that is sharp, or has little loss, is the plasmon at 19.80 eV.", "Up to 8 eV, the mean ε₂ of the transitions between bands has local peaks of 15 at 0.6 eV, 17 at 1.4 eV and 12 at 4.3 eV. For light polarised in the direction in which the crystal conducts best, the ε₂ of the transitions between bands is already over 1 at 0.3 eV, the lowest energy that is looked at, so no onset is given. A clear window, in which it stays under 1 just above the plasmon, is looked for only where the plasmon lies under 5 eV.", "At 633 nm, by axis, ε is −4.3 + 6.8i along b, −3.5 + 6.1i at 52° from a and 8.1 + 4.6i at 34° from c. Depending on the polarisation, the reflectance runs from 27 to 54%, a contrast of 27 points.", "Between 0.5 and 5 eV, a small sphere of it in water absorbs with its most prominent peak at 2.07 eV, where its cross-section for each volume is 28 μm² per μm³ and ε is −2.1 + 5.3i for the polarisation that absorbs most. By 5 eV that cross-section has risen further, to 48. The sphere's plasmon needs ε₁ near −3.5 and a small ε₂.", "From 0.34 eV to 0.46 eV the crystal is hyperbolic: ε₁ is negative for one polarisation and positive for another, and in both larger in size than ε₂. The loss matters least at 0.36 eV, where ε is −63 + 38i along b and 4.0 + 2.1i at 32° from c. Its lower end is set by the positive ε₁, and just beyond it ε is 2.6 + 2.7i at 32° from c. Its upper end is set by the negative ε₁, and just beyond it ε is −29 + 30i along b."]}, "run_times": {"this_property": ["r²SCAN+rVV10 single point with independent-particle optics (9 atoms, 288 k-points, 141 bands, k·p interpolation between the k-points): 45 s on 16 vCPUs (AMD EPYC)."]}}